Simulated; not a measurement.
{"formula": "V0.5Lu0.5B2", "space_group": "P6/mmm", "property": "random alloy", "of": {"alloy": "V1-xLuxB2", "x": 0.5}, "method": {"name": "r²SCAN on a special quasirandom cell of 60 atoms, at 0 K and without the entropy of mixing", "program": "The DFT code, and icet 4.0 for the arrangement", "known_error": "We have no test on such alloys, and in our tests on eight alloys of two metals, the mixing energy missed the measured or fitted one by 17 meV per atom on average, and by 48 in Cu–Au."}, "notes": ["Neither end member was found to have moments, and the cell was calculated without spin.", "The distances are means over each shared site's 12 nearest atoms.", "The formation energy is relative to hcp Lu (ferromagnetic in r²SCAN, unlike the real metal; the moments lower that metal by about 25 meV per Lu atom), bcc V and α-rhombohedral B."], "structure": {"cell": {"a": 3.087, "c": 3.385}, "sites": [[{"V": 0.5, "Lu": 0.5}, "1a", 0, 0, 0], ["B", "2d", "1/3", "2/3", 0.5]], "relaxed_in": "r²SCAN", "starting_structure": "one between the relaxed VB2 and LuB2, both begun in the structure of VB2, which is a measured one from the Crystallography Open Database"}, "values": {"mixing_energy_meV_per_atom": 48.1, "interaction_parameter_eV_per_shared_site": 0.577, "formation_energy_eV_per_atom": -0.723, "density_g_per_cm3": 8.0, "volume_Å3_per_atom": 9.31, "volume_above_vegards_law_percent": -0.4, "mean_nearest_neighbour_distances_Å": {"V–B": 2.42, "Lu–B": 2.5}}, "ground_state": {"method": "r²SCAN", "program": "dft", "energy_above_hull_meV_per_atom": 78}, "notes_on_the_results": {"notes": ["Among measured and predicted phases the hull is of LuVB4 (Pbam), and lies 30 meV per atom below the end members in this structure, from which the mixing energy is taken.", "The mixing energy takes the end members on the cell's own k-points, and would be 48.1 meV per atom with them on their usual meshes. In our tests on small cells of metals, the k-points left errors of up to 4 meV per atom in the mixing energy.", "The structure is the supercell's average, in VB2's symmetry, and the atoms lie up to 0.15 Å from its sites. A learned potential took the relaxation's first steps, and DFT finished it.", "The crystal lies 78 meV per atom above another structure of this formula, one built by analogy with a form of ErVB₄, in space group Pbam. That structure has a formation energy of −0.801 eV per atom and 9.6 Å³ per atom, and is listed with 24 atoms in its primitive cell. On its own mesh of k-points, that structure's gap is zero in r²SCAN."]}, "run_times": {"this_property": ["r²SCAN single point, 9 runs: from 3 s (3 atoms, 8×8×8 k-mesh, spin-polarised) to 17 s (3 atoms, 3,600 k-points) on 4 vCPUs, summing to 50 s.", "r²SCAN relaxation, 2 runs (3 atoms): 6 s (1,764 k-points, 6 steps) and 13 s (22×22×22 k-mesh, 5 steps) on 4 vCPUs (Intel Xeon).", "r²SCAN single point with band energies (3 atoms, 13×13×13 k-mesh, bands at 632 k-points): 5 s on 4 vCPUs (AMD EPYC).", "The learned potential PET-MAD, first guess at the structure, which DFT may not use (3 atoms): 12 s on 4 vCPUs (AMD EPYC).", "r²SCAN single point, 5 runs (3 atoms): from 5 s to 6 s (both of those: 1,210 k-points, spin-polarised, light settings) on 4 vCPUs, summing to 28 s.", "r²SCAN single point, 2 runs: 13 s (3 atoms, 3,600 k-points) and 2.5 min (60 atoms, 180 k-points) on 16 vCPUs (AMD EPYC).", "r²SCAN relaxation, 3 runs (3 atoms): from 4 s (648 k-points, 2 steps) to 7 s (8×8×8 k-mesh, 6 steps) on 4 vCPUs (AMD EPYC), summing to 18 s.", "r²SCAN relaxation, 2 runs: 8 s (3 atoms, 7,938 k-points, 4 steps) and 2.3 min (60 atoms, 80 k-points, 5 steps) on 16 vCPUs (AMD EPYC).", "r²SCAN single point with band energies (3 atoms, 1,584 k-points, bands at 448 k-points): 6 s on 4 vCPUs (AMD EPYC).", "The learned potential PET-MAD, relaxations of the shaken end members, with the choice of their supercell (60 atoms): 56 s on 4 vCPUs (AMD EPYC).", "icet and the learned potential PET-MAD, search for a special quasirandom structure, and its relaxation to start DFT from (60 atoms): 2.2 min on 4 vCPUs (AMD EPYC).", "Together these used 1.8 vCPU-hours.", "Its runs, timed or not, include those on its pure end members."]}}